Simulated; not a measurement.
{"material": "amorphous As₃₃Se₄₃S₂₄", "family": "selector and phase-change alloys", "design": {"base": "Se", "second": "As", "second_percent": 33, "third": "S", "third_percent": 24, "fourth": null, "fourth_percent": 0}, "nominal_atomic_percent": {"As": 33.0, "S": 24.0, "Se": 43.0}, "method": "One cell of this glass, which learned potentials quenched from the melt and DFT then relaxed. One cell's values scatter about the glass's. The melts were cooled under a load, which was chosen to bring six trial glasses near their measured densities. So fast a quench leaves more disorder than a real glass has, and the composition may really crystallise or unmix. VASP then calculated the cells in r²SCAN+rVV10 at one k-point, without spin. A cell counts as relaxed if no force is over 0.15 eV/Å. A learned potential proposes how the ions follow a strain or a field, and directions in which it slides are pinned. That can leave one cell's modulus a fifth too high. The moduli are Voigt's averages, an upper bound. Neighbours are counted within 0.4 Å of the sum of their covalent radii but not across four-membered rings, and their means are over the atoms. The mean bond length averages each kind of bond's median. The formation energy is from the elements' crystals and molecules, whose runs had their own cutoff and k-meshes, with no correction. The electrons' responses are plain r²SCAN's. The spectrum is of independent electrons on a finer mesh, with the empty bands raised by HSE06's shift. Tauc's line is fitted where α is 100,000 to 400,000 per cm. The index is at 1550 nm, from that spectrum alone. The index leaves out the defects' absorption, below the Tauc gap or under 0.25 eV in r²SCAN. A nearly gapless cell's index can be a fifth from the others'.", "check_against_measurements": {"summary": "Against measurements on chalcogenide films and glasses, this method's mean error, and its root-mean-square error in a change, were: density 3% low and 4% (32 cases, and 1 with no value); Young's modulus 14% low and 20% (32 cases); index 7% high and 11% (18 cases); dielectric constant κ 4% high and 24% (8 cases, and 2 with no value); Tauc gap 22% low and 29% (27 cases). Over amorphous materials of all sorts, they were 1% high and 2% for 50 bond lengths, and 1% high and 13% for 53 coordination numbers. Between like materials the Tauc gap did no better than predicting no change. There were too few cases to judge dielectric constant κ. No formation energy or thermal conductivity was compared.", "properties": {"density": {"bar": "met", "least_change_taken_as_resolved": "10%"}, "Young's modulus": {"bar": "missed, with an error in a change of 20%, against a bar of 13% and 44% for predicting no change", "least_change_taken_as_resolved": "22%"}, "refractive index": {"bar": "missed, with an error in a change of 11%, against a bar of 3.5% and 22% for predicting no change", "least_change_taken_as_resolved": "13%"}, "mean bond length": {"bar": "missed, with an error in a change of 2.7% among films, against a bar of 2% and 22% for predicting no change", "least_change_taken_as_resolved": "4%"}, "mean coordination number": {"bar": "missed, with an error in a change of 13% (15% among films), against a bar of 10% and 69% for predicting no change", "least_change_taken_as_resolved": "17%"}}, "failed": {"Tauc gap, between like materials": "an error in a change of 29%, against a bar of 9% and 24% for predicting no change"}}, "atoms_in_the_cell": {"As": 34, "S": 25, "Se": 44}, "density_g_per_cm3": 3.869, "youngs_modulus_gpa": 13.506, "mean_coordination": 2.311, "mean_bond_length_angstrom": 2.359, "formation_energy_ev_per_atom": -0.023, "bulk_modulus_gpa": 11.229, "shear_modulus_gpa": 5.196, "failures": [], "structure_from_the_learned_potential": {"cubic_cell_side_angstrom": 14.29, "positions_angstrom": {"As": [[13.33, 0.911, 14.269], [9.307, 8.141, 11.896], [11.793, 2.359, 2.904], [8.866, 10.445, 3.388], [6.891, 10.349, 13.436], [6.178, 2.336, 5.969], [2.387, 0.356, 0.538], [8.999, 1.81, 13.46], [12.779, 13.86, 5.41], [13.533, 6.113, 1.687], [13.775, 10.795, 5.238], [1.609, 3.35, 13.217], [8.0, 2.671, 10.005], [2.491, 5.652, 1.676], [8.326, 7.853, 1.325], [8.953, 1.172, 4.633], [6.881, 7.51, 9.11], [6.361, 5.542, 13.498], [3.978, 12.178, 12.672], [11.306, 4.569, 5.495], [10.136, 7.573, 7.74], [10.783, 14.097, 11.053], [3.453, 6.157, 5.027], [11.467, 7.794, 4.285], [0.509, 9.511, 11.783], [14.223, 1.962, 10.565], [13.474, 2.633, 7.223], [10.089, 13.465, 7.89], [12.946, 10.325, 0.427], [4.544, 3.522, 8.849], [2.601, 13.458, 4.038], [3.782, 9.067, 9.808], [7.338, 12.479, 5.877], [0.595, 12.929, 11.352]], "S": [[4.676, 7.067, 9.142], [9.098, 11.932, 1.673], [11.124, 2.377, 5.705], [10.205, 12.285, 9.842], [0.681, 7.79, 10.29], [9.748, 1.409, 2.526], [4.905, 7.671, 5.932], [7.805, 3.138, 4.648], [7.866, 13.877, 7.62], [8.107, 7.548, 4.636], [9.595, 9.275, 9.002], [10.964, 9.693, 3.06], [13.695, 12.557, 3.791], [6.046, 4.202, 7.255], [8.451, 6.332, 3.041], [3.61, 10.006, 13.349], [11.006, 4.396, 8.745], [11.312, 4.529, 3.197], [1.753, 8.728, 8.814], [0.663, 4.626, 2.603], [14.273, 14.206, 9.57], [12.158, 12.052, 13.44], [1.855, 1.648, 11.723], [2.602, 10.38, 0.796], [4.773, 4.815, 3.773]], "Se": [[4.647, 10.446, 8.068], [9.326, 3.555, 11.786], [4.007, 6.279, 13.075], [13.024, 12.112, 7.093], [1.798, 10.896, 6.059], [0.802, 11.512, 0.183], [6.996, 13.997, 4.016], [13.649, 11.097, 10.4], [2.93, 11.059, 4.037], [9.546, 6.654, 14.0], [0.487, 0.881, 1.911], [4.031, 13.938, 2.158], [7.027, 12.04, 0.966], [2.887, 4.774, 11.713], [4.67, 1.099, 8.968], [4.271, 2.796, 4.511], [13.701, 7.9, 3.404], [2.863, 0.496, 7.603], [6.57, 3.832, 0.957], [12.112, 2.882, 0.488], [2.834, 12.317, 10.564], [6.075, 11.765, 11.622], [6.646, 1.895, 13.943], [3.36, 2.568, 0.352], [6.955, 7.829, 11.517], [5.997, 3.834, 10.727], [6.006, 7.27, 0.835], [9.212, 10.356, 12.854], [13.679, 4.697, 6.071], [8.587, 14.21, 12.033], [6.983, 9.824, 8.371], [0.953, 3.261, 8.818], [1.012, 6.914, 0.231], [12.848, 8.678, 12.949], [2.805, 7.531, 3.179], [12.119, 8.414, 6.513], [0.366, 1.068, 5.718], [9.563, 11.675, 5.367], [10.662, 1.214, 9.079], [4.233, 14.099, 5.738], [8.826, 4.246, 8.287], [11.57, 13.622, 0.585], [11.273, 6.435, 9.548], [6.147, 8.607, 4.403]]}}, "structure_relaxed_by_dft": {"cubic_cell_side_angstrom": 14.307, "positions_angstrom": {"As": [[13.34, 0.917, 0.021], [9.297, 8.149, 11.914], [11.827, 2.404, 2.967], [8.874, 10.478, 3.401], [6.869, 10.38, 13.45], [6.179, 2.317, 5.953], [2.358, 0.369, 0.583], [9.008, 1.753, 13.519], [12.88, 13.972, 5.182], [13.566, 6.191, 1.721], [13.834, 10.837, 5.273], [1.643, 3.336, 13.15], [8.098, 2.586, 10.061], [2.493, 5.717, 1.596], [8.288, 7.932, 1.322], [8.974, 1.239, 4.688], [6.873, 7.362, 9.114], [6.316, 5.647, 13.497], [3.954, 12.196, 12.696], [11.314, 4.623, 5.519], [10.148, 7.603, 7.755], [10.787, 14.03, 11.041], [3.481, 6.155, 4.949], [11.462, 7.822, 4.325], [0.426, 9.54, 11.807], [0.083, 1.991, 10.466], [13.56, 2.664, 7.205], [9.981, 13.469, 7.855], [12.944, 10.368, 0.465], [4.568, 3.444, 8.977], [2.642, 13.467, 4.082], [3.769, 8.907, 9.895], [7.325, 12.485, 5.744], [0.578, 12.965, 11.302]], "S": [[4.672, 6.953, 9.115], [9.08, 11.968, 1.684], [11.155, 2.418, 5.736], [10.141, 12.264, 9.791], [0.606, 7.764, 10.36], [9.775, 1.456, 2.583], [4.937, 7.611, 5.929], [7.832, 3.226, 4.717], [7.722, 13.716, 7.626], [8.138, 7.559, 4.643], [9.535, 9.245, 9.048], [10.962, 9.667, 3.04], [13.878, 12.509, 3.748], [5.996, 4.142, 7.344], [8.432, 6.374, 3.011], [3.624, 10.046, 13.505], [11.041, 4.401, 8.667], [11.338, 4.588, 3.211], [1.725, 8.618, 8.889], [0.695, 4.681, 2.57], [0.04, 14.226, 9.5], [12.105, 12.087, 13.515], [1.963, 1.636, 11.671], [2.599, 10.534, 0.887], [4.806, 4.789, 3.7]], "Se": [[4.638, 10.342, 8.165], [9.456, 3.467, 11.829], [3.954, 6.37, 13.03], [12.884, 12.272, 6.945], [1.827, 11.037, 6.207], [0.764, 11.565, 0.166], [6.99, 14.141, 3.995], [13.623, 11.119, 10.384], [2.96, 11.054, 4.17], [9.453, 6.688, 13.986], [0.471, 0.907, 1.971], [4.041, 13.99, 2.187], [7.005, 12.05, 0.997], [2.926, 4.797, 11.675], [4.741, 0.988, 9.04], [4.286, 2.793, 4.468], [13.737, 7.884, 3.537], [2.962, 0.259, 7.742], [6.576, 3.868, 0.863], [12.134, 2.895, 0.534], [2.79, 12.183, 10.595], [6.044, 11.769, 11.624], [6.605, 1.96, 13.826], [3.354, 2.578, 0.357], [6.913, 7.887, 11.483], [6.097, 3.83, 10.781], [5.958, 7.305, 0.866], [9.194, 10.376, 12.863], [13.707, 4.758, 6.093], [8.601, 14.17, 12.069], [6.962, 9.651, 8.219], [1.135, 3.241, 8.692], [1.003, 7.027, 0.219], [12.794, 8.705, 13.01], [2.873, 7.582, 3.132], [12.025, 8.606, 6.53], [0.461, 1.091, 5.728], [9.613, 11.791, 5.323], [10.657, 1.16, 9.082], [4.288, 14.104, 5.781], [8.851, 4.199, 8.36], [11.577, 13.667, 0.659], [11.311, 6.393, 9.526], [6.182, 8.642, 4.459]]}}, "run_times": ["melt and quench on a learned NEP in LAMMPS, and an anneal on PET-MAD-S 1.6, 6 runs (97 to 103 atoms): 788 to 1,742 s each on 4 vCPUs (AMD EPYC, Intel Xeon).", "r²SCAN+rVV10 relaxation in VASP, 6 runs (97 to 103 atoms): 522 to 2,238 s each on 16 vCPUs (AMD EPYC, Intel Xeon).", "r²SCAN response to a field in VASP, 4 runs (97 to 103 atoms): 1,265 to 3,731 s each on 16 vCPUs (AMD EPYC, Intel Xeon).", "r²SCAN+rVV10 force constants in VASP, 4 runs (97 to 103 atoms): 603 to 763 s each on 16 vCPUs (AMD EPYC, Intel Xeon).", "r²SCAN+rVV10 elastic constants in VASP, 6 runs (97 to 103 atoms): 690 to 1,670 s each on 16 vCPUs (AMD EPYC, Intel Xeon).", "HSE06 levels in VASP, 4 runs (97 to 103 atoms): 146 to 267 s each on 16 vCPUs (AMD EPYC).", "r²SCAN optical spectrum in VASP, 4 runs (97 to 103 atoms): 422 to 827 s each on 16 vCPUs (AMD EPYC, Intel Xeon)."]}